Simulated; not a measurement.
{"fragment": "CH3N", "formula": "CH3N", "face": "Ni(111)", "about": "Part of a network of reactions for the thermal atomic layer deposition of Ni on itself. The slab was cut from the crystal at rev-vdW-DF2's lattice (a = 3.497 Å), and is 6.1 Å thick, with its lowest 50% of atoms held. It's a magnet in rev-vdW-DF2, with up to 0.7 μB on an atom, and the learned potentials that proposed its structures take no spin. In rev-vdW-DF2's tests of this slab with Cl, CO and an adatom, a finer k-mesh than the energies' moved an energy of adsorption by up to 0.01 eV (0.8%), a wider cell (where the site was the same) by 0.007 eV (0.4%), and more held layers by 0.01 eV (0.6%), where the percentages are of those energies' mean size. r²SCAN+rVV10 makes the clean slab a stronger magnet than rev-vdW-DF2 does (0.81 μB an atom against 0.65), and can stand apart on it: counted from CH₄ and H₂, it puts a C atom 0.48 eV higher, against at most 0.13 on the pure metals without spin.", "method": "Plane-wave PAW DFT. rev-vdW-DF2 made the structures and vibrations, from starts that learned potentials proposed, and r²SCAN+rVV10, optB88-vdW and RPBE are single points on those structures. optB88-vdW is close kin to rev-vdW-DF2, so their agreement shows little, and RPBE has no dispersion, so it binds large fragments too weakly. A star marks what is adsorbed. Each fragment is alone in its cell on a clean face, where a film that grows is crowded and rough. Energies are electronic, with no zero-point energy unless they say so. The slab is Ni64, with its lowest 32 atoms held, in a cell of 0.85 nm² by 22.5 Å, with a dipole correction. Its k-mesh is 2×2 shifted for structures and 3×3 shifted for energies, which are extrapolated from a Gaussian smearing of 0.2 eV. Each energy had a search for lower electronic states. rev-vdW-DF2's also tested for a magnet, and the other methods have spin only where it found one. Free molecules and solids were relaxed in rev-vdW-DF2 too, in cells and meshes of their own, and each method has one cutoff for them and the slab. Atoms count as bonded within 1.22 times the sum of their covalent radii plus 0.1 Å, and hollows of different stacking aren't told apart. Wavenumbers are with the slab held still, so by the reduced mass the stretch of a bond to one of its atoms is too low, by up to about half where that atom is much the lighter.", "search": "The learned potential PET-MAD relaxed 40 starts, which were made by docking it at random sites. It then tried 16 changes to the lowest. Another learned potential relaxed 96 more starts. DFT relaxed 2 of the proposed structures.", "known_errors": ["Against 9 binding energies of H, O and small molecules on Ru, Rh and Ir, derived from measurements, the mean absolute error was 0.33 eV (29% of the mean size) in rev-vdW-DF2, 0.49 (43%) in r²SCAN+rVV10, 0.33 (29%) in optB88-vdW and 0.29 (25%) in RPBE. In rev-vdW-DF2, all of them were too strong. RPBE's error is mostly that of NH₃ and two alkanes, which it binds too weakly or not at all. In rev-vdW-DF2, 7 differences between them of over 0.2 eV (0.61 on average) were 25% off, and 100% had the right sign. So rev-vdW-DF2 missed our pass mark (0.2 eV and 25%, with differences under 50% off and 85% right in sign). Trends between faces are barely tested. No measured case had a halogen, a precursor or a large ligand, or was on Mo or a compound.", "A random 75 early fragments were searched again, about three times as hard and from another seed. In rev-vdW-DF2 that found a state over 0.1 eV lower (3% of a mean formation energy) in 6 of them, by at most 0.8 eV. The larger ones among them had had about 50 to 65 starts on PET-MAD, where later ones have 112."], "first_starts_that_became_something_else_on_PET-MAD": {"CN* + 3 H*": 5}, "formation_energy_eV": {"reaction": "CH4(g) + NH3(g) → CH3N* + 2 H2(g)", "rev-vdW-DF2": 0.43, "r²SCAN+rVV10": 0.61, "optB88-vdW": 0.4, "RPBE": 1.26, "range": "0.86 eV, 127% of their mean size (0.21 eV without RPBE)", "signs": "agree"}, "in_rev-vdW-DF2": {"bonded": "N to 3 Ni", "bonds_to_the_slab_Å": {"N5–Ni(s)": [1.83, 1.83, 1.84]}, "own_bonds_Å": {"C1–H2": 1.1, "C1–H3": 1.1, "C1–H4": 1.1, "C1–N5": 1.46}, "bader_charge_e": -0.52, "bader_charges_e": {"C1": 0.34, "H2": 0.03, "H3": 0.03, "H4": 0.03, "N5": -0.95}, "work_function_eV": {"clean": 5.33, "with_it": 4.75}, "d_band_centre_of_the_bonded_atoms_when_clean_eV": -1.46, "moment_of_the_cell_μB": {"clean": 41.45, "with_it": 40.28}, "largest_move_of_a_slab_atom_Å": 0.1, "wavenumbers_cm-1": "113 140 146 390 443 450 1051 1056 1058 1373 1413 1415 2920 2990 2991", "poses_and_their_eV_above_it_on_the_structures_mesh": [["N to 3 Ni", 0.0], ["N to 3 Ni", 0.09]], "structure_Å": "C1 0.00 0.00 2.67; H2 0.90 -0.52 3.04; H3 0.00 1.03 3.05; H4 -0.90 -0.52 3.04; N5 0.00 0.00 1.21; Ni(s) 1.25 0.73 0.09; Ni(s) -1.27 0.73 0.09; Ni(s) -0.01 -1.45 0.09"}, "run_times": ["a search for a fragment's poses with the learned potential PET-MAD (69 atoms): 160 s on 16 vCPUs (Intel Xeon).", "relaxations with a learned potential, and not DFT (69 atoms): 13 s on one shared H100.", "rev-vdW-DF2 relaxation of a slab, 3 runs (64 to 69 atoms): 78 to 326 s each on 16 vCPUs (AMD EPYC, Intel Xeon).", "rev-vdW-DF2 single point on a slab, with a search for lower electronic states, 3 runs (64 to 69 atoms): 134 to 168 s each on 16 vCPUs (AMD EPYC, Intel Xeon).", "r²SCAN+rVV10 single point on a slab, with a search for lower electronic states, 2 runs (64 to 69 atoms): 537 to 550 s each on 16 vCPUs (Intel Xeon).", "optB88-vdW single point on a slab, with a search for lower electronic states, 2 runs (64 to 69 atoms): 151 to 158 s each on 16 vCPUs (AMD EPYC).", "RPBE single point on a slab, with a search for lower electronic states, 2 runs (64 to 69 atoms): 316 to 688 s each on 16 vCPUs (Intel Xeon).", "rev-vdW-DF2 force constants of an adsorbate by finite differences in the DFT code (69 atoms): 2,566 s on 16 vCPUs (Intel Xeon)."]}